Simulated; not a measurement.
{"formula": "Y2Zr2S7", "space_group": "Imm2", "property": "elastic stiffness", "method": {"name": "r²SCAN, from the stresses under strains of about 1% with the atoms relaxed, at 0 K", "program": "dft", "known_error": "In our tests of r²SCAN on semiconductors and insulators without moments, the bulk modulus was typically 6% from the measured one (167 crystals), and the shear modulus 4%, mostly too high (57). The strained cells have tetrahedra with Blöchl's correction."}, "notes": ["The constants are the independent ones, in Voigt's notation, with x along a and y in the plane of a and b."], "caution": "The crystal's structure or ground state is in some doubt; see the notes after the results.", "structure": {"cell": {"a": 3.802, "b": 13.736, "c": 8.365}, "sites": [["Y", "4d", 0, 0.2325, 0], ["Zr", "2a", 0, 0, 0.2576], ["Zr", "2b", 0, 0.5, 0.204], ["S", "2a", 0, 0, 0.926], ["S", "4d", 0, 0.1035, 0.5236], ["S", "4d", 0, 0.319, 0.2962], ["S", "4d", 0, 0.3725, 0.7082]], "relaxed_in": "r²SCAN", "starting_structure": "a calculated one from the Alexandria database"}, "values": {"bulk_modulus_GPa": null, "shear_modulus_GPa": null, "young_modulus_GPa": null, "poisson_ratio": null, "elastically_stable": false, "elastic_constants_GPa": {"C11": 165, "C12": 63.1, "C13": 69.2, "C22": 149, "C23": 68.0, "C33": 164, "C44": -8.4, "C55": 59.5, "C66": 40.7}, "density_g_per_cm3": 4.44}, "ground_state": {"method": "r²SCAN", "program": "dft", "energy_above_hull_meV_per_atom": 85, "magnetic_order": "none"}, "notes_on_the_results": {"notes": ["The crystal is mechanically unstable, and has no moduli: the strain ε₄ lowers its energy.", "The remaining notes are on the crystal's structure and ground state.", "In r²SCAN, a gap as narrow as this crystal's is often half the real one, or less."]}, "run_times": {"this_property": ["r²SCAN relaxation in a fixed cell for the elastic constants, 7 runs (11 atoms, 17×17×17 k-mesh): from 1.7 min (3 steps) to 4.1 min (8 steps) on 16 vCPUs (Intel Xeon), summing to 19 min.", "r²SCAN single point for the elastic constants (11 atoms, 17×17×17 k-mesh): 1.7 min on 16 vCPUs (Intel Xeon).", "Together these used 5.6 vCPU-hours."]}}